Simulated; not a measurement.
{"formula": "Cu2HgGeS4", "space_group": "I-42m", "property": "elastic stiffness", "method": {"name": "r²SCAN, from the stresses under strains of about 1% with the atoms relaxed, at 0 K", "program": "dft", "known_error": "In our tests of r²SCAN on semiconductors and insulators without moments, the bulk modulus was typically 6% from the measured one (167 crystals), and the shear modulus 4%, mostly too high (57)."}, "notes": ["The constants are the independent ones, in Voigt's notation, with x along a and y in the plane of a and b.", "The first three moduli are a polycrystal's, as Hill's means of Reuss's and Voigt's bounds, and they give the sound speeds and the Debye temperature. The hydrostatic bulk modulus is a single crystal's, in the limit of zero pressure. The minimum conductivity is Cahill's estimate of what vibrations alone would carry in the same solid fully disordered, at high temperature, and isn't the crystal's.", "An elastically stable crystal can still have unstable vibrations.", "The values leave out spin–orbit coupling.", "The remaining notes are on the crystal's structure and ground state.", "The ground state's two gaps alone don't show whether spin–orbit coupling has inverted the bands.", "r²SCAN puts Cu's and Ag's filled d levels too high, so such a compound's gap is typically 0.6 to 1.1 eV too narrow, and can close."], "structure": {"cell": {"a": 5.507, "c": 10.494}, "sites": [["Cu", "4d", 0, 0.5, 0.25], ["Hg", "2a", 0, 0, 0], ["Ge", "2b", 0, 0, 0.5], ["S", "8i", 0.2251, 0.2251, 0.365]], "relaxed_in": "r²SCAN", "starting_structure": "a measured one from the Crystallography Open Database"}, "values": {"bulk_modulus_GPa": 76.7, "shear_modulus_GPa": 29.1, "young_modulus_GPa": 77.5, "poisson_ratio": 0.33, "elastically_stable": true, "elastic_constants_GPa": {"C11": 103, "C12": 66.7, "C13": 64.1, "C33": 95.8, "C44": 38.6, "C66": 44.7}, "density_g_per_cm3": 5.52, "hydrostatic_bulk_modulus_GPa": 76.5, "bulk_modulus_bounds_GPa": [76.5, 76.8], "shear_modulus_bounds_GPa": [26.7, 31.5], "universal_anisotropy_index": 0.89, "bulk_over_shear_modulus": 2.64, "young_moduli_along_x_y_z_GPa": [50.3, 50.3, 47.3], "linear_compressibilities_along_x_y_z_per_TPa": [3.96, 3.96, 5.14], "longitudinal_sound_speed_km_per_s": 4.57, "transverse_sound_speed_km_per_s": 2.3, "mean_sound_speed_km_per_s": 2.58, "debye_temperature_K": 283, "minimum_lattice_thermal_conductivity_W_per_m_K": 0.69}, "measured": ["Measured: density 5.53 g/cm³ (stannite, 300 K, X-ray).", "Measured: density 5.5339 g/cm³ (tetragonal, low-temperature modification, X-ray density)."], "ground_state": {"method": "r²SCAN", "program": "dft", "energy_above_hull_meV_per_atom": 0, "magnetic_order": "none"}, "run_times": {"this_property": ["r²SCAN relaxation in a fixed cell for the elastic constants, 5 runs (8 atoms, 12×12×12 k-mesh): from 39 s (1 step) to 2.6 min (5 steps) on 16 vCPUs, summing to 8.9 min.", "r²SCAN single point for the elastic constants (8 atoms, 12×12×12 k-mesh): 15 s on 16 vCPUs (Intel Xeon).", "Together these used 2.4 vCPU-hours."]}}